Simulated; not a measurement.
{"formula": "YCuOSe", "space_group": "P4/nmm", "property": "large polarons", "method": {"name": "r²SCAN, by Fröhlich's model and Feynman's solution of it, from the band masses, the Born charges and the vibrations at Γ", "program": "dft", "known_error": "In our tests on six simple semiconductors and halides, the electrons' coupling lay within 20% of the value that follows from measurements in five (listed by Devreese, arXiv:cond-mat/0004497) and was half of it in CuCl (whose measured phonon we took from memory), and holes, edges of d or f bands and compounds of Pb, Bi or Po weren't tested."}, "notes": ["Spin–orbit coupling is left out. Where the edge is made of the p, d or f levels of Se, it can change a mass severalfold, and the other values change with the mass.", "Masses are in electron masses, at the polar phonons' energy from each band edge, and α is the Fröhlich coupling. The model leaves out short-range forces, which can trap a carrier whatever its α.", "The remaining notes are on the crystal's structure and ground state.", "r²SCAN puts Cu's and Ag's filled d levels too high, so such a compound's gap is typically 0.6 to 1.1 eV too narrow, and can close."], "structure": {"origin_choice": 2, "cell": {"a": 3.872, "c": 8.737}, "sites": [["Y", "2c", 0.25, 0.25, 0.3723], ["Cu", "2a", 0.75, 0.25, 0], ["O", "2b", 0.75, 0.25, 0.5], ["Se", "2c", 0.25, 0.25, 0.8185]], "relaxed_in": "r²SCAN", "starting_structure": "a calculated one from the Materials Cloud three-dimensional crystals database, as copied in the data set Massive Atomic Diversity"}, "values": {"electron_frohlich_coupling": 0.979, "electron_polaron_binding_meV": 36, "electron_polaron_mass_m_e": 0.33, "hole_frohlich_coupling": 1.89, "hole_polaron_binding_meV": 70, "hole_polaron_mass_m_e": 1.3, "mean_longitudinal_polar_phonon_meV": 36}, "ground_state": {"method": "r²SCAN", "program": "dft", "energy_above_hull_meV_per_atom": 13, "magnetic_order": "none"}, "notes_on_the_results": {"notes": ["ε∞ is 7.00 and ε₀ is 19.0, and 1/ε∞ − 1/ε₀, as a mean over directions, is 0.0897. The longitudinal polar modes that screen most lie between 16 and 69 meV. One mean stands for them only roughly.", "Electrons, at Γ: the conductivity mass is 0.28, and α uses ⟨√m⟩² = 0.28. Summed over the polar modes, α is 0.98, and with a mean phonon of 36 meV the length √(ħ/2mω) is 19.3 Å. The polaron is bound by 35.8 meV, and its mass is 0.33.", "Holes, at Γ: the conductivity mass is 0.81, and α uses ⟨√m⟩² = 1.1, over 2 bands. Summed over the polar modes, α is 1.89, and with a mean phonon of 36 meV the length √(ħ/2mω) is 9.9 Å. The polaron is bound by 70.2 meV, and its mass is 1.3. With the band's anisotropy, the coupling is taken to add to the polaron's mass as α = 2.27 would in a round band. The bands' mixing, which is left out, would make the polaron heavier. By direction and band, the masses run from about 0.27 to 4.8 or more, so one mass stands for them only roughly."]}, "run_times": {"this_property": ["r²SCAN DFPT Γ-point phonons, permittivity and Born charges with their ground state (8 atoms, 100 k-points, further k-points of its own for the field's response): 24 s on 16 vCPUs (AMD EPYC).", "r²SCAN single point with band energies (8 atoms, 72 k-points, bands at 49 k-points): 5 s on 4 vCPUs (AMD EPYC).", "Together these used 6.7 vCPU-minutes."]}}